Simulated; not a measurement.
{"formula": "Ce2AsI2", "space_group": "P-3m1", "property": "band gap", "method": {"name": "HSE06, without phonons or spin–orbit coupling", "program": "dft", "known_error": "In our tests HSE06 left no gap in two magnets that are measured to have one of about 1 eV or more."}, "notes": ["The calculation keeps the crystal's symmetry, so it could miss a gap that needs orbitals or charges to order, or atoms to pair.", "The remaining notes are on the crystal's structure and ground state.", "r²SCAN leaves the 4f electron of trivalent Ce at the Fermi level, which can make an insulator a metal. A partly filled 4f shell has several states in r²SCAN, and a calculation can end in one that is up to 0.1 eV per atom above the lowest.", "Without a U, r²SCAN+rVV10 can turn an insulating oxide or halide with moments into a metal.", "r²SCAN+rVV10 can give a metal moments that are too large, or that the real one lacks, and can choose the wrong order."], "caution": "The crystal's structure or ground state is in some doubt; see the notes after the results.", "structure": {"cell": {"a": 4.334, "c": 10.863}, "sites": [["Ce", "2d", "1/3", "2/3", 0.151], ["As", "1a", 0, 0, 0], ["I", "2d", "1/3", "2/3", 0.6577]], "relaxed_in": "r²SCAN+rVV10", "starting_structure": "a calculated one from the Open Quantum Materials Database"}, "values": {"band_gap_eV": 0.0}, "ground_state": {"method": "r²SCAN+rVV10", "program": "dft", "energy_above_hull_meV_per_atom": 0, "band_gap_eV": 0.0, "band_gap_with_spin_orbit_eV": 0.0, "magnetic_order": "ferromagnetic", "kind_of_order_is_decided_in_this_method": false}, "notes_on_the_results": {"notes": ["Neither spin has a gap at the Fermi level in HSE06.", "The remaining notes are on the crystal's structure and ground state.", "The magnetic order is undecided, since an order that lay near or below parallel spins in rougher runs has no final run on this structure.", "An earlier run with moments ended about 16 meV per atom below the ground state that is given, in a state of the electrons that the final runs didn't find again. So the crystal's energy is probably too high by about that, and the differences between its magnetic orders are in doubt."]}, "run_times": {"this_property": ["HSE06 single point with band energies, 2 runs (5 atoms, 98 k-points, bands at 9 k-points, spin-polarised): 12 to 35 min each on 16 vCPUs (Intel Xeon).", "PBEsol+U single point, 2 runs (5 atoms, 24 k-points, spin-polarised): 25 to 91 s each on 4 vCPUs (Intel Xeon).", "PBEsol+U search for the lowest filling of the orbitals (5 atoms, 24 k-points, spin-polarised, light settings): 59 s on 4 vCPUs (Intel Xeon).", "Together these used 13 vCPU-hours."]}}